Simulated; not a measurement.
{"formula": "Sr6Ge5N2", "space_group": "Pmmn", "property": "Bader charges", "method": {"name": "r²SCAN, with Bader's analysis of the density", "program": "our DFT code", "known_error": "In our tests on over 100 crystals, our DFT code's and VASP's mean charges of an element differed by 0.01 e in the median, and by about 0.3 e at most, in perchlorates, where our DFT code's match a calculation with all the electrons."}, "notes": ["Sites are numbered by element in the order of the structure's list, and are given only where an element's atoms differ by 0.05 e or more.", "A Bader charge is not an oxidation state: in a salt it's usually smaller, and in an alloy it also counts how the atoms share the space.", "Our own script averages the atoms' charges, and gives any maximum of the density on a bond between two like atoms of a non-metal or metalloid to those atoms.", "Electrons between the atoms, as in an electride, count as an atom's unless the density has a maximum there."], "structure": {"origin_choice": 2, "cell": {"a": 4.024, "b": 17.988, "c": 9.112}, "sites": [["Sr", "2a", 0.25, 0.25, 0.241], ["Sr", "2b", 0.25, 0.75, 0.1626], ["Sr", "4e", 0.25, 0.0661, 0.8859], ["Sr", "4e", 0.25, 0.6104, 0.4635], ["Ge", "2a", 0.25, 0.25, 0.5804], ["Ge", "4e", 0.25, 0.0554, 0.2627], ["Ge", "4e", 0.25, 0.6194, 0.8542], ["N", "4e", 0.25, 0.1669, 0.7071]], "relaxed_in": "r²SCAN", "starting_structure": "a calculated one from the Materials Project"}, "values": {"mean_charges_e": {"Sr": 1.37, "Ge": -0.91, "N": -1.82}, "charges_of_unlike_sites_e": {"Sr1": 1.33, "Sr2": 1.4, "Sr3": 1.32, "Sr4": 1.41, "Ge1": 0.12, "Ge2": -1.12, "Ge3": -1.21}, "mean_basin_volumes_Å3": {"Sr": 20.7, "Ge": 33.1, "N": 20.0}}, "ground_state": {"method": "r²SCAN", "program": "our DFT code", "energy_above_hull_meV_per_atom": 0, "magnetic_order": "none"}, "run_times": {"this_property": ["Our DFT code, r²SCAN single point with Bader charges (26 atoms, 128 k-points): 26 s on 16 vCPUs (AMD EPYC)."]}}